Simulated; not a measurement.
{"series": "Responses to fields and strains: Fluorite oxides with 4 Gd on cation sites and 2 anion vacancies, in a cell of 32 formula units, as a (001) film at -2% strain", "what_changes": "the host", "about": "These values are gathered from the members' own records, and the series may have further members that aren't given here. A pair of members is compared in the methods that have both. The methods disagree on it if two put it in opposite orders, each by more than any stated margin, and it's otherwise too close to tell if one is within that margin. Signs are counted likewise. A percentage is null where the mean size is within the margin. Agreement between methods doesn't show that they're right.", "quantities": [{"quantity": "the polar phase's static permittivity normal to the film", "methods_and_checks": ["DFT, for one domain at 0 K, from structures that the learned potential PET-MAD proposed. Each functional has its own relaxations. Against measurements, the static permittivity of stress-free cells in r²SCAN+rVV10 had errors of −31 to +145% (8 values) in HfO2 and its alloys and −11 to +27% (6 values) in ZrO2 and its alloys."], "members": [{"member": "Hf0.5Zr0.5O2", "r²SCAN+rVV10": 26.3, "r²SCAN": 26.7, "PBEsol": 27.9, "LDA": 31.0}, {"member": "HfO2", "r²SCAN+rVV10": 23.3, "r²SCAN": 23.9, "PBEsol": 24.6, "LDA": 24.3}, {"member": "ZrO2", "note": "No value in r²SCAN+rVV10. It relaxed to a structure nearer to the tetragonal phase."}], "agreement": {"margin": 0.3, "all methods": {"on_each_member's_sign": {"agree": 2, "disagree": 0}, "on_each_pair's_order": {"agree": 1, "disagree": 0}}, "r²SCAN against r²SCAN+rVV10": {"on_each_member's_sign": {"agree": 2, "disagree": 0}, "on_each_pair's_order": {"agree": 1, "disagree": 0}, "mean_difference": 0.5, "mean_absolute_difference_as_percent_of_the_mean_size": 2.0, "mean_absolute_difference_in_changes_between_members_as_percent_of_their_mean_size": 6.7}, "PBEsol against r²SCAN+rVV10": {"on_each_member's_sign": {"agree": 2, "disagree": 0}, "on_each_pair's_order": {"agree": 1, "disagree": 0}, "mean_difference": 1.45, "mean_absolute_difference_as_percent_of_the_mean_size": 5.8, "mean_absolute_difference_in_changes_between_members_as_percent_of_their_mean_size": 10.0}, "LDA against r²SCAN+rVV10": {"on_each_member's_sign": {"agree": 2, "disagree": 0}, "on_each_pair's_order": {"agree": 1, "disagree": 0}, "mean_difference": 2.85, "mean_absolute_difference_as_percent_of_the_mean_size": 11.5, "mean_absolute_difference_in_changes_between_members_as_percent_of_their_mean_size": 123.3}}}, {"quantity": "the polar phase's e33, in C/m²", "methods_and_checks": ["DFT, for one domain at 0 K, from structures that the learned potential PET-MAD proposed. Each functional has its own relaxations. Signs are for an axis along the polarisation, as counted from the fluorite structure. This quantity wasn't checked against measurements in HfO2 or ZrO2."], "members": [{"member": "Hf0.5Zr0.5O2", "r²SCAN": -0.25, "PBEsol": -0.36, "LDA": -0.47}, {"member": "HfO2", "r²SCAN": -0.3, "PBEsol": -0.43, "LDA": -0.62}, {"member": "ZrO2", "note": "No value in r²SCAN+rVV10. It relaxed to a structure nearer to the tetragonal phase."}]}, {"quantity": "the polar phase's d33 with its plane clamped, in pm/V", "methods_and_checks": ["DFT, for one domain at 0 K, from structures that the learned potential PET-MAD proposed. Each functional has its own relaxations. Signs are for an axis along the polarisation, as counted from the fluorite structure. This quantity wasn't checked against measurements in HfO2 or ZrO2."], "members": [{"member": "Hf0.5Zr0.5O2", "r²SCAN": -0.58, "PBEsol": -0.89, "LDA": -1.02}, {"member": "HfO2", "r²SCAN": -0.63, "PBEsol": -1.03, "LDA": -1.42}, {"member": "ZrO2", "note": "No value in r²SCAN+rVV10. It relaxed to a structure nearer to the tetragonal phase."}]}, {"quantity": "the tetragonal phase's static permittivity normal to the film, with its fourfold axis along the film's normal", "methods_and_checks": ["DFT, for one domain at 0 K, from structures that the learned potential PET-MAD proposed. Each functional has its own relaxations. Against measurements, the static permittivity of stress-free cells in r²SCAN+rVV10 had errors of −31 to +145% (8 values) in HfO2 and its alloys and −11 to +27% (6 values) in ZrO2 and its alloys."], "members": [{"member": "Hf0.5Zr0.5O2", "note": "In r²SCAN+rVV10 it's nearer to the cubic phase than to the tetragonal one. In every method the tetragonal cell has distorted with the cell's own period, and only 48 to 62% of the Hf and Zr that could have eight bonds keep them. That can halve its permittivity.", "r²SCAN+rVV10": 23.4, "r²SCAN": 23.8, "PBEsol": 24.9, "LDA": 24.7}, {"member": "HfO2", "note": "In every method the tetragonal cell has distorted with the cell's own period, and only 43 to 71% of the Hf and Zr that could have eight bonds keep them. That can halve its permittivity.", "r²SCAN+rVV10": 27.0, "r²SCAN": 27.9, "PBEsol": 28.5, "LDA": 26.3}, {"member": "ZrO2", "note": "In r²SCAN the tetragonal cell has distorted with the cell's own period, and only 62% of the Hf and Zr that could have eight bonds keep them. That can halve its permittivity. The other methods are in a less distorted form.", "r²SCAN+rVV10": 25.6, "r²SCAN": 27.4, "PBEsol": 27.5, "LDA": 26.1}], "agreement": {"margin": 0.3, "all methods": {"on_each_member's_sign": {"agree": 3, "disagree": 0}, "on_each_pair's_order": {"agree": 2, "disagree": 0, "too_close_to_tell": 1}}, "r²SCAN against r²SCAN+rVV10": {"on_each_member's_sign": {"agree": 3, "disagree": 0}, "on_each_pair's_order": {"agree": 3, "disagree": 0}, "mean_difference": 1.03, "mean_absolute_difference_as_percent_of_the_mean_size": 4.1, "mean_absolute_difference_in_changes_between_members_as_percent_of_their_mean_size": 38.9}, "PBEsol against r²SCAN+rVV10": {"on_each_member's_sign": {"agree": 3, "disagree": 0}, "on_each_pair's_order": {"agree": 3, "disagree": 0}, "mean_difference": 1.63, "mean_absolute_difference_as_percent_of_the_mean_size": 6.4, "mean_absolute_difference_in_changes_between_members_as_percent_of_their_mean_size": 11.1}, "LDA against r²SCAN+rVV10": {"on_each_member's_sign": {"agree": 3, "disagree": 0}, "on_each_pair's_order": {"agree": 2, "disagree": 0, "too_close_to_tell": 1}, "mean_difference": 0.367, "mean_absolute_difference_as_percent_of_the_mean_size": 3.3, "mean_absolute_difference_in_changes_between_members_as_percent_of_their_mean_size": 55.6}}}, {"quantity": "the monoclinic phase's static permittivity normal to the film, with its long axis (when stress-free) along the film's normal and its twofold axis in the film's plane", "methods_and_checks": ["DFT, for one domain at 0 K, from structures that the learned potential PET-MAD proposed. Each functional has its own relaxations. Against measurements, the static permittivity of stress-free cells in r²SCAN+rVV10 had errors of −31 to +145% (8 values) in HfO2 and its alloys and −11 to +27% (6 values) in ZrO2 and its alloys."], "members": [{"member": "Hf0.5Zr0.5O2", "r²SCAN+rVV10": 15.7, "r²SCAN": 16.0, "PBEsol": 16.3, "LDA": 15.5}, {"member": "HfO2", "r²SCAN+rVV10": 15.0, "r²SCAN": 15.3, "PBEsol": 15.6, "LDA": 14.9}, {"member": "ZrO2", "r²SCAN+rVV10": 16.6, "r²SCAN": 16.9, "PBEsol": 17.2, "LDA": 16.3}], "agreement": {"margin": 0.2, "all methods": {"on_each_member's_sign": {"agree": 3, "disagree": 0}, "on_each_pair's_order": {"agree": 3, "disagree": 0}}, "r²SCAN against r²SCAN+rVV10": {"on_each_member's_sign": {"agree": 3, "disagree": 0}, "on_each_pair's_order": {"agree": 3, "disagree": 0}, "mean_difference": 0.3, "mean_absolute_difference_as_percent_of_the_mean_size": 1.9, "mean_absolute_difference_in_changes_between_members_as_percent_of_their_mean_size": 0.0}, "PBEsol against r²SCAN+rVV10": {"on_each_member's_sign": {"agree": 3, "disagree": 0}, "on_each_pair's_order": {"agree": 3, "disagree": 0}, "mean_difference": 0.6, "mean_absolute_difference_as_percent_of_the_mean_size": 3.8, "mean_absolute_difference_in_changes_between_members_as_percent_of_their_mean_size": 0.0}, "LDA against r²SCAN+rVV10": {"on_each_member's_sign": {"agree": 3, "disagree": 0}, "on_each_pair's_order": {"agree": 3, "disagree": 0}, "mean_difference": -0.2, "mean_absolute_difference_as_percent_of_the_mean_size": 1.3, "mean_absolute_difference_in_changes_between_members_as_percent_of_their_mean_size": 12.5}}}]}